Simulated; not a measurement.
{"formula": "KOCN", "space_group": "R3m", "property": "band gap", "method": {"name": "HSE06, without phonons or spin–orbit coupling, but for the values that name the coupling", "program": "dft", "known_error": "In our tests on crystals other than halides to which it gave 4 to 6 eV, HSE06 missed 14 measured band gaps by 0.4 eV on average, nearly always too narrow, and 28 edges of absorption by as much, either way."}, "notes": ["Coordinates of k are in the reciprocal axes of the conventional cell."], "caution": "The crystal's structure or ground state is in some doubt; see the notes after the results.", "structure": {"cell": {"a": 4.149, "c": 15.941}, "sites": [["K", "3a", 0, 0, 0], ["C", "3a", 0, 0, 0.4977], ["O", "3a", 0, 0, 0.5741], ["N", "3a", 0, 0, 0.4233]], "relaxed_in": "r²SCAN", "starting_structure": "a calculated one from the Open Quantum Materials Database"}, "values": {"band_gap_eV": 5.8, "gap_type": "indirect", "valence_top_at": "zone-boundary point k = (0, 0, 1.5)", "conduction_bottom_at": "Γ", "least_direct_gap_eV": 6.05, "least_direct_gap_at": "Γ", "band_gap_with_spin_orbit_eV": 5.79}, "ground_state": {"method": "r²SCAN", "program": "dft", "energy_above_hull_meV_per_atom": 64, "band_gap_eV": 4.87, "magnetic_order": "none"}, "notes_on_the_results": {"notes": ["The gap with spin–orbit coupling is HSE06's, less the 0.01 eV that the coupling takes from the gap in r²SCAN on this structure.", "The remaining notes are on the crystal's structure and ground state.", "The crystal lies 64 meV per atom above another structure of this formula, one from our own calculations in space group R-3c."]}, "run_times": {"this_property": ["HSE06 single point with band energies (4 atoms, 108 k-points, bands at 2 k-points): 7 s on 16 vCPUs (Intel Xeon).", "r²SCAN+SOC single point with band energies (4 atoms, 196 k-points, with a search for the band edges over many further k-points): 5 s on 16 vCPUs (Intel Xeon).", "Together these used 3.2 vCPU-minutes.", "Of these, the runs added for a study of the band edges with spin–orbit coupling (methods run: r²SCAN+SOC) used 80 vCPU-seconds.", "A calculation may also rest on runs that weren't added for it."]}}